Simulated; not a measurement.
{"formula": "Ba3Te2Se", "space_group": "P-3m1", "property": "quasiparticle band gap", "method": {"name": "G₀W₀ from r²SCAN, without phonons or spin–orbit coupling, but for the values that name the coupling", "program": "dft", "known_error": "In our tests on 16 semiconductors with heavy atoms, none an oxide, G₀W₀ from r²SCAN missed the measured band gap by 0.2 eV on average without spin–orbit coupling, and by 0.13 with it."}, "notes": ["For the gap with spin–orbit coupling, each band edge is moved as the coupling moves it in r²SCAN.", "Excitons absorb light below this gap: by some tens of meV in a covalent semiconductor, by up to several tenths of an eV in an oxide, and by 1 to 4 eV where molecular ions or separate groups, such as NO₂⁻ or VO₄³⁻, hold them.", "The DFT code gives the quasiparticle levels, and our own scripts extrapolate them in plane waves and k-points and interpolate them onto a denser mesh of k-points."], "structure": {"cell": {"a": 4.859, "c": 11.935}, "sites": [["Ba", "1a", 0, 0, 0], ["Ba", "2d", "1/3", "2/3", 0.3464], ["Te", "2d", "1/3", "2/3", 0.8269], ["Se", "1b", 0, 0, 0.5]], "relaxed_in": "r²SCAN+rVV10", "starting_structure": "a calculated one from the Open Quantum Materials Database"}, "values": {"band_gap_eV": 3.06, "gap_type": "indirect", "valence_top_at": "Γ", "conduction_bottom_at": "M", "least_direct_gap_eV": 3.44, "least_direct_gap_at": "M", "numerical_error_eV": 0.06, "quasiparticle_weight_at_valence_top": 0.78, "quasiparticle_weight_at_conduction_bottom": 0.81, "gap_between_the_same_states_in_r²SCAN_eV": 1.98, "gap_between_the_same_states_with_bare_exchange_eV": 7.5, "band_gap_with_spin_orbit_eV": 2.82, "least_direct_gap_with_spin_orbit_eV": 3.23}, "ground_state": {"method": "r²SCAN+rVV10", "program": "dft", "energy_above_hull_meV_per_atom": 11, "band_gap_eV": 1.93, "band_gap_with_spin_orbit_eV": 1.68, "magnetic_order": "none"}, "notes_on_the_results": {"notes": ["G₀W₀ starts from r²SCAN without rVV10, whose gap on this structure is 1.98 eV.", "On 32 k-points, with the screening and the empty bands cut off at 100 eV, G₀W₀'s gap is an unconverged 2.82 eV. Extrapolating the mesh, from 9 and 32 points, changes that by 0.00 eV. Extrapolating the basis, by runs with harder PAW files and cutoffs of up to 260 eV on a coarser mesh, and by a remainder that is fitted to higher cutoffs in small cells, changes it by +0.24 eV. The numerical error is about ±0.06 eV, mostly from the basis."]}, "run_times": {"this_property": ["G₀W₀@r²SCAN quasiparticle energies with their ground state, 5 runs (6 atoms): from 12 s (4 k-points, 593 bands, 100 eV screening cutoff) to 42 s (4 k-points, 1,213 bands, 165 eV screening cutoff) on 4 vCPUs (Intel Xeon), summing to 2.1 min.", "G₀W₀@r²SCAN quasiparticle energies with their ground state (6 atoms, 4 k-points, 2,362 bands, 260 eV screening cutoff): 60 s on 16 vCPUs (Intel Xeon).", "r²SCAN+rVV10 single point with band energies (6 atoms, 50 k-points, bands at 6 k-points): 9 s on 4 vCPUs (Intel Xeon).", "r²SCAN single point, 2 runs (6 atoms): 7 s (50 k-points) and 10 s (243 k-points) on 4 vCPUs (AMD EPYC).", "r²SCAN single point with band energies, 2 runs (6 atoms, 50 k-points): 10 s (bands at 20 k-points) and 14 s (bands at 52 k-points) on 4 vCPUs (AMD EPYC).", "r²SCAN+SOC single point with band energies (6 atoms, 50 k-points, with a search for the band edges over many further k-points): 9 s on 16 vCPUs (Intel Xeon).", "Together these used 30 vCPU-minutes."]}}